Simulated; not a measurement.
{"property": "adsorption energy", "adsorbate": "InMe3", "adsorbate_name": "trimethylindium", "adsorbate_formula": "C3H9In", "surface": "bare amorphous HfO₂", "series": ["Adsorption of the compounds MMe3 on bare amorphous HfO₂, changing the central atom M", "Adsorption of InMe3 on bare HfO₂, changing its form and face", "Adsorption of InMe3 on amorphous HfO₂, changing how the surface is ended"], "definition": "The energy of the slab with one adsorbate, less those of the relaxed clean slab and the free adsorbate, so that a negative one means binding. It has no zero-point, thermal or spin–orbit term.", "method": "Plane-wave PAW DFT, with a dipole correction and Gaussian smearing of 0.01 eV, extrapolated to none. r²SCAN+rVV10 relaxed the slabs at a cutoff of 570 eV with the Γ point. rev-vdW-DF2, RPBE-D3, HSE06-D3 and ωB97M-V are self-consistent single points on those structures, at 510 eV (570 for ωB97M-V). D3 is the dftd3 library's, with zero damping for RPBE and Becke–Johnson damping for HSE06. The free adsorbate is in a box, at Γ, relaxed from a conformer that the learned potential OrbMol chose. The DFT code's cutoffs are the middle of a smooth edge, and its single points have its search for lower electronic states. The slab's runs have no spin, and that with the adsorbate was tested for a magnetic state.", "slab": "The slab was cut from a glass that the learned potential PET-MAD-S 1.6 quenched from the melt, and that r²SCAN+rVV10 relaxed to zero stress. Its lower part is held, and carries three split water molecules. That potential placed the water, and annealed the slab, and r²SCAN+rVV10 then chose among several forms. Its cell has 59 O, 28 Hf and 6 H, and one adsorbate on one side, which is 0.84 per nm².", "search": "The learned potential PET-MAD with D3 and another learned potential proposed poses from 240 starts and 48 further moves. DFT took a few steps in 13 trials, and went on to relax 6. The search was for the whole molecule, and didn't look for its reactions, whose products may lie much lower. Starts were put in contact, so a barrier may lie between the gas and a structure here.", "known_errors": "Against 25 measured energies of small molecules on bare MgO, TiO₂ and ZnO, r²SCAN+rVV10 passed our check. It missed them by 0.12 eV on average (20% of their mean), always binding too strongly, and changes between like cases by 0.08 eV (23%). The other methods' errors in the energies were 9% in rev-vdW-DF2, 17% in RPBE-D3, 24% in HSE06-D3 and 19% in ωB97M-V. None of those adsorbates had In, so this case counts as unchecked. In 76 adsorptions of molecules on silicon and, less often, its oxide and nitride, mostly weak ones, the mean differences from our values corrected to CCSD(T) were 8% (0.05 eV) for r²SCAN+rVV10, 10% for rev-vdW-DF2, 12% for ωB97M-V, 15% for RPBE-D3 and 17% for HSE06-D3. In 70 random cases, two searches that were at least as thorough as this one differed by over 0.05 eV in five (by up to 1.2 eV, or about 50%), and in a sixth only one of them found a minimum with the molecule whole. So a lower structure is missed in a few per cent or more. In 25 cases, 1.3 to 2 times the area moved the energy by 0.02 eV on average (1%), and 0.19 at most. In 27 cases on nine crystalline faces, a slab half as thick again moved it by 0.01 eV on average (1%) and 0.08 at most, but on rutile TiO₂(110) the thickness moved it by up to 0.3 eV (12%). ", "notes": ["This is one patch of 1.2 nm² of one glass, whose sites differ from each other and from other patches'."], "adsorption_energy_eV": {"r²SCAN+rVV10": -1.87, "rev-vdW-DF2": -1.34, "RPBE-D3": -1.15, "HSE06-D3": -1.87, "ωB97M-V": -1.88}, "agreement": "The 5 functionals agree on the sign. They span 0.73 eV, or 39% of r²SCAN+rVV10's value.", "lower_product_from_another_start": {"about": "So in r²SCAN+rVV10 the whole adsorbate is at best metastable. The barrier to this wasn't calculated and may be high, and other products may lie lower.", "binding": "It is split into C2H6In (bonded to the surface's O) and CH3 (bonded to the surface's Hf). Within the adsorbate 1 In–C bond opened.", "energy_from_the_same_zero_eV": {"r²SCAN+rVV10": -2.18, "rev-vdW-DF2": -1.81, "RPBE-D3": -1.63, "HSE06-D3": -2.25, "ωB97M-V": -2.21}}, "log10_of_the_desorption_rate_per_s": {"about": "Only an estimate, which takes the binding energy for the barrier. Its prefactor of 1e16 per second is assumed, and could be off by two or three powers of ten. Each 0.1 eV of error in the energy is about another, and r²SCAN+rVV10 mostly binds too strongly, so the true rate is probably higher, and may lie outside the range. A reaction may come first.", "150 °C": {"r²SCAN+rVV10": -6, "range_over_the_functionals": [-6, 2]}, "300 °C": {"r²SCAN+rVV10": 0, "range_over_the_functionals": [-1, 6]}}, "in_r²SCAN+rVV10": {"geometry": {"about": "A bond here is a distance within 0.4 Å of the sum of two covalent radii, or 0.3 Å with H.", "binding": "2 of its C are each bonded to 1 Hf of the surface; its In is bonded to 1 O of the surface; 1 of its H is bonded to 1 Hf of the surface.", "bonds_to_the_surface": {"adsorbate C (which had bonds to 3 H and 1 In) to surface Hf (which had bonds to 5 O)": {"ang": [2.44, 2.79], "bond_index_ICOBI": [0.45, 0.15]}, "adsorbate In (which had bonds to 3 C) to surface O (which had bonds to 2 Hf)": {"ang": [2.16], "bond_index_ICOBI": [0.48]}, "adsorbate H (which had bonds to 1 C) to surface Hf (which had bonds to 5 O)": {"ang": [2.25], "bond_index_ICOBI": [0.07]}}, "height_of_its_lowest_C_over_the_outermost_O_ang": -0.89, "its_most_changed_bonds_free_and_adsorbed_ang": {"In–C": [[2.169, 2.356], [2.169, 2.148], [2.169, 2.189]], "C–H": [[1.093, 1.107], [1.091, 1.084], [1.089, 1.095], [1.089, 1.084]]}, "angles_free_and_adsorbed_deg": {"at its bonded In": [[119.3, 120.0, 120.7], [99.6, 110.3, 130.9]]}, "largest_move_in_the_slab_but_for_H_ang": {"O": 0.37}, "shortest_distance_to_its_periodic_images_ang": 6.42}, "parts_of_the_energy_eV": {"straining_the_slab": 0.98, "straining_the_adsorbate": 1.23, "between_its_periodic_images_without_the_slab": -0.01, "joining_the_two_in_those_shapes": -4.07}, "rVV10's_term_within_the_whole_eV": -0.59, "bader_charges_e": {"net_on_the_adsorbate's_atoms": 0.08, "at_its_closest_bonds_before_and_after": {"adsorbate In (which had bonds to 3 C)": [1.23, 1.41], "surface O (which had bonds to 2 Hf)": [-1.26, -1.33], "adsorbate H (which had bonds to 1 C)": [-0.01, 0.01], "adsorbate C (which had bonds to 3 H and 1 In)": [-0.38, -0.56]}}, "dipole_of_the_free_adsorbate_debye": 0.01, "shift_of_the_vacuum_level_on_adsorption_eV": -0.39, "other_relaxed_structures": [{"binding": "1 of its C is bonded to 1 Hf of the surface; its In is bonded to 1 O of the surface.", "closest_bonds": ["adsorbate C (which had bonds to 3 H and 1 In) to surface Hf (which had bonds to 5 O), 2.34 Å", "adsorbate In (which had bonds to 3 C) to surface O (which had bonds to 3 Hf), 2.18 Å"], "energy_from_the_same_zero_eV": -1.79}], "structure": {"about": "In Å, from the slab's nearest atom, with z along the outward normal.", "cell_ang": [[11.045, 0.0, 0.0], [-0.301, 10.819, 0.0], [0.0, 0.0, 32.0]], "adsorbate": ["In 0.70 -1.77 1.02", "C 2.22 -2.36 -0.44", "H 3.13 -2.40 0.16", "H 2.26 -1.57 -1.19", "H 1.91 -3.30 -0.87", "C -0.95 -3.45 1.20", "H -0.31 -4.11 1.80", "H -1.77 -4.12 0.89", "H -1.48 -2.77 1.88", "C 0.87 -1.22 3.09", "H 1.00 -2.10 3.72", "H 1.73 -0.56 3.23", "H -0.03 -0.69 3.39"], "nearest_atoms_of_the_slab": ["O 0.00 0.00 0.00", "Hf -1.16 -3.63 -1.22", "O 3.24 -5.03 -0.25", "O -2.29 -5.50 -0.86", "O 0.26 -5.11 -1.18", "Hf 4.32 -3.91 -1.41", "O 3.17 0.53 0.04", "O 4.82 -1.73 -1.79", "O 3.47 0.01 -3.08", "O -0.15 -2.32 -2.40", "O 0.92 0.67 -2.18", "O -2.21 -1.82 -0.83", "O 3.60 -3.55 -3.25", "Hf 4.48 0.37 -1.41", "Hf 1.88 -6.32 -0.88", "Hf 1.47 1.44 -0.40", "O 2.01 -1.38 -4.51", "Hf 4.21 -1.72 -3.92", "Hf -0.91 -0.32 -1.87", "O 2.55 -6.02 -3.02", "O -4.72 -3.66 -1.03", "Hf 1.66 0.68 -4.04", "O 0.98 -4.30 -4.34", "O -2.73 -3.60 -2.71", "Hf -3.89 -5.29 -2.09"]}}, "orbital_levels_from_the_vacuum_eV": {"about": "A thin slab's edges differ from a thick crystal's, and may be those of either face. An empty level within 1.2 eV of the vacuum is left out.", "r²SCAN+rVV10": {"clean_slab_over_the_whole_zone": {"highest_filled": -7.07, "lowest_empty": -2.8}, "free_adsorbate": {"highest_filled": -6.04, "lowest_empty": -1.29}, "with_the_adsorbate_on_the_mesh": {"highest_filled": -6.46, "lowest_empty": -2.31, "shares_of_those_on_the_adsorbate": [0.75, 0.04]}}, "HSE06": {"clean_slab_over_the_whole_zone": {"highest_filled": -7.76, "lowest_empty": -2.43}, "free_adsorbate": {"highest_filled": -6.61, "lowest_empty": -1.21}, "with_the_adsorbate_on_the_mesh": {"highest_filled": -6.99, "lowest_empty": -1.94, "shares_of_those_on_the_adsorbate": [0.8, 0.08]}}}, "runs_below": "They are those on the slab with its adsorbate, and any that ran out of memory. The references' had like inputs, and are left out with their warnings. The first steps were stopped after six on purpose, which the DFT code can call a failure.", "run_times": ["relaxations with a learned potential, and not DFT (106 atoms): 16 s on one shared H100.", "search for poses with the learned potential PET-MAD-S 1.6.0 and D3 (106 atoms): 962 s on 16 vCPUs (Intel Xeon).", "r²SCAN+rVV10 first steps from several poses in the DFT code, 4 runs (106 atoms): 232 to 665 s each on 8 vCPUs (AMD EPYC, Intel Xeon).", "r²SCAN+rVV10 relaxation, 6 runs (106 atoms): 108 to 701 s each on 8 vCPUs (AMD EPYC, Intel Xeon).", "run in the DFT code that needed more memory, 5 runs: 203 to 889 s each on 8 vCPUs (AMD EPYC, Intel Xeon).", "r²SCAN+rVV10 single point, 3 runs (106 atoms): 105 to 228 s each on 16 vCPUs (AMD EPYC, Intel Xeon).", "rev-vdW-DF2 and RPBE single points, 2 runs (106 atoms): 119 to 121 s each on 8 vCPUs (Intel Xeon).", "HSE06 single point, 2 runs (106 atoms): 552 to 902 s each on 8 vCPUs (AMD EPYC, Intel Xeon).", "ωB97M-V single point, 2 runs (106 atoms): 899 to 1,099 s each on 16 vCPUs (AMD EPYC)."]}